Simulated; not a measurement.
{"title": "A matched pair for the selective deposition of Ru: Ru(tmm)(CO)₃, with BuSH as the inhibitor, on TiN(100) and on Si₃N₄", "precursor": "Ru(tmm)(CO)₃ [tricarbonyl(trimethylenemethane)ruthenium]", "inhibitor": "BuSH [butanethiol]", "co-reactant": "H₂ [hydrogen]", "series": ["Selective deposition: each precursor, after BuSH [butanethiol], on two surfaces. The first is bare TiN(100), and the second is amorphous Si₃N₄ with 4.3 NH₂ and 4.3 NH per nm²", "Selective deposition: Ru(tmm)(CO)₃ [tricarbonyl(trimethylenemethane)ruthenium], after each inhibitor, on two surfaces. The first is bare TiN(100), and the second is amorphous Si₃N₄ with 4.3 NH₂ and 4.3 NH per nm²"], "method": "Plane-wave PAW DFT, on periodic slabs. Learned potentials quenched any glass and proposed the poses and paths, and r²SCAN+rVV10 refined the lowest, so it gives the structures, bond lengths and charges. The other functionals' energies are single points on those structures, with hybrids only where the slab has a gap. A lower pose or path may exist, and only a few sorts of first reaction were searched. On a layer those were up to three sorts at what is left of the surface, and one attack on the inhibitor.", "known_errors": "Such calculations failed our test of whether they predict a measured selectivity. A kinetic rule, which we fixed beforehand, turned their energies into a call of growth on one surface, on the other, or with no selectivity. It was right for 22 of 50 published cases (44%), where always saying “no selectivity” is right for 25. Of the 25 selective cases it got 6 and had 3 backwards, and it called 9 of the other 25 selective. Where all the functionals agreed it was right for 19 of 38. On 24 further cases it got 11, as does that same guess. This tests the slabs, the energies and that rule together, and says nothing of any one energy's accuracy. The simpler comparisons of rates that are given here weren't tested themselves, and neither they nor the methods' agreement should be read as a forecast of whether or where a film grows. Each surface is one small, ideal patch, which is taken to stay as it is. A rate is that of the most reactive site that was found, however scarce, so a face with few such sites can seem as reactive as one with many. Steps, grain boundaries, dirt, later reactions, the precursor's decomposition in the gas and the growth of nuclei are left out, so a ratio of first steps' rates isn't a film's selectivity. This method's transition states missed our check against measurements: r²SCAN+rVV10 put 18 of 19, mostly of small molecules on silicon and metals, lower against the gas than experiments do, and was off by 0.38 eV on average (76% of their mean size, or 3.7 decades in a rate at 250 °C), and rev-vdW-DF2 by 0.30 eV (59%). A second check judged r²SCAN+rVV10's mean errors by pass marks that we fixed beforehand. Its measurements are mostly of small molecules, and its desorptions mostly of weakly bound ones, near 200 K. The 55 free-energy barriers to desorption from metals were 22% off, mostly too high, which passes, but is no better than guessing one value for all (rev-vdW-DF2 was 30% off, mostly too low, and misses). Without Au and Ag r²SCAN+rVV10's error is 32%, which would miss. The 31 on bare oxides and graphite were 18% off, which passes (rev-vdW-DF2 was 29% off, and misses). The 20 prefactors of desorption were 1.5 decades off, mostly too high, which only just passes, but is no better than guessing one value for all. The 16 free-energy barriers to a first reaction on metals were 26% off, mostly too low, which misses (rev-vdW-DF2 was 26% off, mostly too low, and misses). The 14 free-energy barriers to a layer's decomposition on metals were 51% off, mostly too high, which misses, and is no better than guessing one value for all (rev-vdW-DF2 was 50% off, and misses). The worst was four times too high, in a perfect layer that left its fragments no free site, and 3 more layers gave no value. The 10 chances that a precursor reacts at a collision were 4.2 decades off, too high in 8, which misses, and is no better than guessing one value for all (rev-vdW-DF2 was 4.0 decades off, too high in 8, and misses). About half of those references are our estimates from the dose that saturates a face, whereas the calculation is for its best site. The 12 chances that H₂ or CH₄ reacts at a collision with a metal were 1.6 decades off, too high in 12, which passes (rev-vdW-DF2 was 1.0 decades off, too high in 10, and passes). The 43 full layers' densities were 27% off, which misses. On metals the outcome was right for 42 of 43 molecules that react on heating, and 18 of 27 that leave whole, which misses. Another 5 of its slowest cases hadn't ended. No rate was checked for a precursor of Mo, Ru or Hf, on a native oxide, or for any precursor on a layer. The Si₃N₄ slab isn't in its lowest form. The values here count from the slab as it was prepared, unless they say otherwise.", "definitions": "Energies are electronic ones, in eV, with no zero-point term. A binding energy, a top and a reaction energy count from the surface and the molecule apart, and are negative where they lie lower. A reaction's top is its highest saddle, or what stands in for one, and its products may lie higher still. Its barrier is that top above the whole molecule's bound state, as it's given. No barrier was searched between that state and the gas or a path's start, so the desorption barrier is taken as the binding's size. A reaction's values are those of the site where its path was followed, and its product may lie lower at another. A table of the fastest reaction's rates takes each method's own fastest at each temperature. But on a layer each reaction's way in from the gas was followed too, and gives the top where it's the harder step. A layer's loss counts from the intact layer, with any co-reactant apart. It's that of one of the better-held molecules, so a weaker one may go sooner, and the last ones later. A method that has no value for it is given r²SCAN+rVV10's in the fates. Those and the uptakes are a freshly dosed layer's, before any co-reactant. A star marks what is bound to the surface, and ·H a molecule or ligand that has taken up a hydrogen.", "rates": {"about": "Rates are by transition-state theory, from each named method's energies on r²SCAN+rVV10's structures, with a value for each temperature. The spread is the range of the methods' logarithms. rev-vdW-DF2 and optB88-vdW are close kin, so their agreement shows little. Gases are ideal, with their translation, rigid rotation, symmetry number and spin. Calculated vibrations are r²SCAN+rVV10's harmonic ones, of the whole molecule and of the surface's light atoms that it engages. A small imaginary one counts as real, and any under 50 cm⁻¹ is raised to that. Estimated vibrations come from a rule of ours, which turns a gas's rigid motions into soft vibrations and is fitted to calculated ones, so their prefactors are only typical ones. On 919 calculated states, most of them outside that fit, it misses the free energy's thermal part by 12% on average (about 13-fold in a rate at 280 °C), and by far more with bulky ligands, so it's shifted to match a like calculated state where there is one. For a bulky precursor that is bonded or reacting on an insulator's layer, that shift instead comes from fits of ours to how tightly its structure is held, made on about 4,000 calculated states. With each face left out in turn, they miss those states' thermal part by 5% on average (about threefold in a rate at 250 °C). They're less sure in the most crowded states, and at a top that is no saddle. On a conductor's layer the same fits are used, and are less sure, since they were made on insulators. They're corrected there by half of their mean miss on the clean face, for that precursor or else for others. Every site is taken to cover 0.2 nm², to match the calculated one, to ignore its neighbours and to trap each molecule that strikes it while it's empty. Desorption follows from that by detailed balance. “At once” marks a constant over kT/h, about 10¹³ s⁻¹, where this theory fails and no spread is given. A reaction's rate is how fast an unreacted site is converted for good, if that were its only reaction. A product can fall back until its by-product leaves, or until a further step uses it up, which is assumed to take a second. Only the time that a site spends unreacted is counted, so a rate can exceed that step's. A layer's group that leaves as a molecule counts as lost only once it's in the gas. An H atom that splits off an arriving molecule on a metal is assumed not to return. The rate includes the wait for a molecule, so it can't exceed the collisions, and methods that all reach that limit may still differ on the barrier. Tunnelling, other conformers and a weakly bound molecule's free gliding are left out, so the spread isn't the whole error. These are single steps on an ideal face, and not rates of growth.", "celsius": [150, 250, 350], "pressures_Pa": {"precursor": 10, "inhibitor": 100, "co-reactant": 100}}, "surfaces": {"TiN(100)": {"is": "bare TiN(100)", "work_function_eV": {"r²SCAN+rVV10": 2.79}}, "Si₃N₄": {"is": "amorphous Si₃N₄ with 4.3 NH₂ and 4.3 NH per nm²", "note": "This is one patch of 1.2 nm² of one glass, whose sites differ from each other and from other patches'. Its top has tetrahedra that share an edge, which may be unusually reactive.", "slab's_band_edges_from_the_vacuum_eV": {"r²SCAN+rVV10": {"highest_filled": -4.53, "lowest_empty": -0.76}, "HSE06-D3(BJ)": {"highest_filled": -5.15, "lowest_empty": -0.75}}}}, "precursor_on_the_clean_surfaces": {"TiN(100)": {"cell": "1.16 nm², 104 atoms before the gas, 3×3 k-points and 540 eV", "whole_molecule": {"held_by": "2 bonds between its C and the face's Ti and 3 bonds between its O and the face's Ti", "shortest_distances_Å": {"its C to the face's Ti": 2.13, "its O to the face's Ti": 2.13}, "its_most_stretched_bond": "C–O, by 8%", "bader_charge_of_the_bound_molecule_e": -1.15, "binding_energy_eV": {"r²SCAN+rVV10": -1.53, "rev-vdW-DF2": -1.04, "optB88-vdW": -1.26, "spread": "0.49 eV (32%)"}, "vibrations": "calculated", "desorption": {"log10_prefactor_per_second_at_250_C": 19.3, "log10_rate_constant_per_second": {"r²SCAN+rVV10": [1.7, 5.1, 7.4], "rev-vdW-DF2": [7.6, 9.9, 11.4], "optB88-vdW": [5.0, 7.8, 9.6], "spread": [5.9, 4.8, 4.0]}}}, "fastest_reaction_by_r²SCAN+rVV10_at_250_C": {"equation": "Ru(tmm)(CO)₃ → Ru(tmm)(CO)₂* + CO*", "doubts": ["Some of these results are doubtful; see the notes after them."], "sort": "scission of its Ru–CO bond", "lengths_at_its_top_Å": {"Ru–C, parting": 2.74}, "bader_charge_of_the_gas's_atoms_at_its_end_e": -1.15, "reaction_energy_eV": {"r²SCAN+rVV10": -1.75, "rev-vdW-DF2": -1.32, "optB88-vdW": -1.57, "spread": "0.43 eV (25%)"}, "vibrations": "calculated", "log10_prefactor_per_second_at_250_C": 13.1, "notes_on_the_results": {"doubts": ["By r²SCAN+rVV10 at 250 °C its product mostly falls back, so its rate rests on the assumed further step, and would be higher if that is quicker, as when its parts move apart on the metal or one of them desorbs.", "Its reaction energy is that of a lower form of the product, to which no way was calculated."]}}, "other_reactions": [{"equation": "Ru(tmm)(CO)₃ → RuC₇H₆O₃*, with new covalent bonds", "r²SCAN+rVV10": {"reaction_energy_eV": -1.32}, "notes_on_the_results": {"doubts": ["At 250 °C its product mostly falls back."]}}, {"equation": "Ru(tmm)(CO)₃ → C₇H₅O₃Ru* + H*, by C–H scission, with the H going to the face's N", "r²SCAN+rVV10": {"reaction_energy_eV": 0.11}, "notes_on_the_results": {"doubts": ["At 250 °C its product mostly falls back."]}}]}, "Si₃N₄": {"cell": "1.16 nm², 105 atoms before the gas, 1×1 k-points and 540 eV", "whole_molecule": {"held_by": "no bond or hydrogen bond, going by distances", "shortest_distances_Å": {"its H to the face's N": 2.42}, "bader_charge_of_the_bound_molecule_e": -0.03, "binding_energy_eV": {"r²SCAN+rVV10": -0.68, "rev-vdW-DF2": -0.58, "optB88-vdW": -0.78, "HSE06-D3(BJ)": -0.76, "ωB97M-V": -0.72, "spread": "0.20 eV (29%)"}, "vibrations": "calculated", "desorption": {"log10_prefactor_per_second_at_250_C": 17.0, "log10_rate_constant_per_second": {"r²SCAN+rVV10": [10.3, 11.6, 12.4], "rev-vdW-DF2": [11.5, 12.6, "at once"], "optB88-vdW": [9.1, 10.6, 11.7], "HSE06-D3(BJ)": [9.3, 10.8, 11.8], "ωB97M-V": [9.8, 11.2, 12.1], "spread": [2.4, 2.0, null]}}}, "fastest_reaction_by_r²SCAN+rVV10_at_250_C": {"equation": "Ru(tmm)(CO)₃ → Ru(tmm)(CO)₂* + CO", "sort": "loss of its CO to the gas", "lengths_at_its_top_Å": {"Ru–C, parting": 2.59, "Ru–N, forming": 2.79}, "reaction_energy_with_the_by_product_in_the_gas_eV": {"r²SCAN+rVV10": 0.4, "rev-vdW-DF2": 0.5, "optB88-vdW": 0.27, "HSE06-D3(BJ)": 0.17, "ωB97M-V": 0.06, "spread": "0.44 eV (110%)"}, "desorption_barrier_of_the_by_product_eV": {"r²SCAN+rVV10": 0.23, "rev-vdW-DF2": 0.2, "optB88-vdW": 0.27, "HSE06-D3(BJ)": 0.23, "ωB97M-V": 0.22, "spread": "0.07 eV (30%)"}, "vibrations": "calculated", "log10_prefactor_per_second_at_250_C": 13.0}, "other_reactions": [{"equation": "N–H* + Ru(tmm)(CO)₃ → N–Ru(CO)₃(tmm·H)*", "doubts": ["Some of these results are doubtful; see the notes after them."], "r²SCAN+rVV10": {"reaction_energy_eV": -0.41}, "notes_on_the_results": {"doubts": ["At 250 °C its product mostly falls back.", "Its saddle is very loose, or another motion's.", "Its reaction energy is that of a lower form of the product, to which no way was calculated."]}}, {"equation": "Ru(tmm)(CO)₃ → RuC₇H₆O₃(NH₂)*, with what it took from the face in brackets", "r²SCAN+rVV10": {"reaction_energy_eV": -0.61}}]}}, "inhibitor_on_the_clean_surfaces": {"TiN(100)": {"cell": "1.16 nm², 104 atoms before the gas, 3×3 k-points and 510 eV", "whole_molecule": {"held_by": "1 bond between its S and the face's Ti", "shortest_distances_Å": {"its S to the face's Ti": 2.68}, "bader_charge_of_the_bound_molecule_e": -0.04, "binding_energy_eV": {"r²SCAN+rVV10": -1.06, "rev-vdW-DF2": -0.93, "optB88-vdW": -1.07, "spread": "0.14 eV (13%)"}, "vibrations": "calculated", "desorption": {"log10_prefactor_per_second_at_250_C": 17.6, "log10_rate_constant_per_second": {"r²SCAN+rVV10": [6.0, 8.3, 9.8], "rev-vdW-DF2": [7.6, 9.6, 10.8], "optB88-vdW": [5.9, 8.2, 9.7], "spread": [1.7, 1.4, 1.1]}}}, "fastest_reaction_by_r²SCAN+rVV10_at_250_C": {"equation": "BuSH → SBu* + H*, by S–H scission, with the H going to the face's N", "doubts": ["Some of these results are doubtful; see the notes after them."], "sort": "scission of its S–H bond at the face's N", "lengths_at_its_top_Å": {"S–H, parting": 1.55, "H–N, forming": 1.45}, "bader_charge_of_the_gas's_atoms_at_its_end_e": -0.27, "vibrations": "calculated and estimated", "log10_prefactor_per_second_at_250_C": 13.4, "notes_on_the_results": {"doubts": ["By r²SCAN+rVV10 at 250 °C its H could return within a second, so its rate holds only if that H is carried off."]}}, "other_reactions": [{"equation": "BuSH → SBu* + H*, by S–H scission, on the face's metal atoms"}, {"equation": "BuSH → SH* + C₄H₉*"}]}, "Si₃N₄": {"cell": "1.16 nm², 105 atoms before the gas, 1×1 k-points and 510 eV", "whole_molecule": {"held_by": "1 hydrogen bond between its H and the face's N and 1 hydrogen bond between its S and the face's H", "shortest_distances_Å": {"its H to the face's N": 2.03, "its S to the face's H": 2.5}, "bader_charge_of_the_bound_molecule_e": -0.04, "binding_energy_eV": {"r²SCAN+rVV10": -0.77, "rev-vdW-DF2": -0.71, "optB88-vdW": -0.87, "HSE06-D3(BJ)": -0.88, "ωB97M-V": -0.77, "spread": "0.17 eV (22%)"}, "vibrations": "calculated", "desorption": {"log10_prefactor_per_second_at_250_C": 17.4, "log10_rate_constant_per_second": {"r²SCAN+rVV10": [9.4, 10.9, 11.9], "rev-vdW-DF2": [10.1, 11.5, 12.4], "optB88-vdW": [8.2, 9.9, 11.1], "HSE06-D3(BJ)": [8.0, 9.8, 11.0], "ωB97M-V": [9.4, 10.9, 11.9], "spread": [2.1, 1.7, 1.4]}}}, "fastest_reaction_by_r²SCAN+rVV10_at_250_C": {"equation": "NH₂* + BuSH → SBu* + NH₃", "sort": "condensation of its S–H with the face's N–H group", "lengths_at_its_top_Å": {"S–H, parting": 2.42, "H–N, forming": 1.02, "Si–S, forming": 2.84}, "reaction_energy_with_the_by_product_in_the_gas_eV": {"r²SCAN+rVV10": -0.19, "rev-vdW-DF2": -0.22, "optB88-vdW": -0.29, "HSE06-D3(BJ)": -0.34, "ωB97M-V": -0.2, "spread": "0.15 eV (79%)"}, "the_same_with_the_product_settled_to_a_lower_form_which_the_rates_do_not_use_eV": {"r²SCAN+rVV10": -0.32, "rev-vdW-DF2": -0.33, "optB88-vdW": -0.42, "HSE06-D3(BJ)": -0.46, "ωB97M-V": -0.36, "spread": "0.14 eV (44%)"}, "desorption_barrier_of_the_by_product_eV": {"r²SCAN+rVV10": 0.54, "rev-vdW-DF2": 0.51, "optB88-vdW": 0.57, "HSE06-D3(BJ)": 0.56, "ωB97M-V": 0.55, "spread": "0.06 eV (11%)"}, "vibrations": "calculated", "log10_prefactor_per_second_at_250_C": 11.6}, "other_reactions": [{"equation": "BuSH → SBu* + H*, by S–H scission, opening one of the face's Si–N bonds", "notes_on_the_results": {"doubts": ["At 250 °C its product mostly falls back."]}}]}}, "inhibitor_layers": {"TiN(100)": {"form": "a layer of C₄H₉S from BuSH, held by S–Ti bonds (BuSH → C₄H₉S* + ½ H₂)", "doubts": ["Some of these results are doubtful; see the notes after them."], "molecules_in_the_cell": 10, "molecules_per_nm2": 5.6, "height_Å": 7.6, "bonds_to_the_face": {"S–Ti": {"for_each_molecule": 1.8, "mean_Å": 2.59}}, "share_of_the_face_hidden_from_above": 1.0, "widest_opening_from_above_Å": 0.1, "widest_opening_with_one_missing_Å": 0.3, "energy_of_adding_the_first_eV": {"r²SCAN+rVV10": -1.57, "rev-vdW-DF2": -1.33, "optB88-vdW": -1.49, "spread": "0.24 eV (15%)"}, "loss_by_heat": {"equation": "C₄H₉S* → C₄H₉* + S*", "doubts": ["Like thiolates on this face pass their alkyl to a neighbour's S, over far lower tops. No such path was calculated here, so the layer may go sooner than this.", "Some of these results are doubtful; see the notes after them."], "reaction_energy_eV": {"r²SCAN+rVV10": 2.25, "rev-vdW-DF2": 2.47, "optB88-vdW": 2.38, "spread": "0.22 eV (10%)"}, "vibrations": "calculated and estimated", "notes_on_the_results": {"doubts": ["By r²SCAN+rVV10 at 250 °C its product mostly falls back, so its rate of crossing is an upper limit on its decomposing by this path.", "A stretch of its way has no located saddle, and a higher one may lie there.", "In C₄H₉S* → C₄H₉* + S* nothing was followed to the gas. Its products lie where the path ended, which may be far above their lowest places. So the molecule may decompose nearly as fast as it crosses that top.", "The layer is crowded, in that its weakest molecule gains up to 0.6 eV less than a lone one in r²SCAN+rVV10. Any one molecule's loss can relieve that, so a fast loss may only thin the layer."]}}, "loss_by_H₂": {"equation": "C₄H₉S* + H₂ → BuSH + H* (one of its paths)", "doubts": ["Some of these results are doubtful; see the notes after them."], "vibrations": "calculated", "notes_on_the_results": {"doubts": ["A stretch of its way has no located saddle, and a higher one may lie there.", "This is of H₂'s binding. No bound state of the whole molecule was found.", "The layer is crowded, in that its weakest molecule gains up to 0.6 eV less than a lone one in r²SCAN+rVV10. Any one molecule's loss can relieve that, so a fast loss may only thin the layer."]}}, "notes_on_the_results": {"doubts": ["The program warned of the cell with 8 molecules (density in vacuum).", "The program warned of the cell with 10 molecules (density in vacuum).", "The program warned of the cell with 11 molecules (density in vacuum)."]}}, "Si₃N₄": {"height_Å": 4.0, "bonds_to_the_face": {"S–Si": {"for_each_molecule": 1.0, "mean_Å": 2.16}}, "share_of_the_face_hidden_from_above": 0.75, "widest_opening_with_one_missing_Å": 5.9, "face's_protons_left_in_the_cell": {"N–H": 9}, "energy_of_adding_the_first_eV": {"r²SCAN+rVV10": -0.42, "rev-vdW-DF2": -0.42, "optB88-vdW": -0.54, "HSE06-D3(BJ)": -0.61, "ωB97M-V": -0.45, "spread": "0.19 eV (45%)"}, "notes_on_the_results": {"doubts": ["By r²SCAN+rVV10 this form wouldn't be taken up in 100 s at 100 Pa and then stay for a second, between 100 and 300 °C, so the layer may not form."]}}}, "precursor_on_a_full_layer": {"TiN(100)": {"cell": "1.78 nm², with 300 atoms in the slab and its layer, 2×2 k-points and a cutoff of 540 eV", "not_searched": ["The clean face's reaction Ru(tmm)(CO)₃ → C₇H₅O₃Ru* + H*, by C–H scission, with the H going to the face's N wasn't searched here.", "The clean face's reaction Ru(tmm)(CO)₃ → RuC₇H₆O₃*, with new covalent bonds wasn't searched here."], "whole_molecule": {"held_by": "no bond or hydrogen bond, going by distances", "shortest_distances_Å": {"its O to an inhibitor's H": 2.55}, "height_of_its_Ru_above_the_undisturbed_layer's_highest_heavy_atom_Å": 3.9, "bader_charge_of_the_bound_molecule_e": -0.01, "binding_energy_eV": {"r²SCAN+rVV10": -0.3, "rev-vdW-DF2": -0.25, "optB88-vdW": -0.41, "spread": "0.16 eV (53%)"}, "vibrations": "estimated", "desorption": {"log10_rate_constant_per_second": {"r²SCAN+rVV10": ["at once", "at once", "at once"], "rev-vdW-DF2": ["at once", "at once", "at once"], "optB88-vdW": ["at once", "at once", "at once"]}}}, "notes_on_the_results": {"doubts": ["The search met a form of the layer that lies 0.61 eV below the one that it was given, and its energies count from that."]}}, "Si₃N₄": "It wasn't calculated, since this layer isn't shown to stay at any of these temperatures, by any of the methods."}, "precursor_on_a_layer_with_one_molecule_missing": {"TiN(100)": {"cell": "1.78 nm², with 286 atoms in the slab and its layer, 2×2 k-points and a cutoff of 540 eV", "not_searched": ["The clean face's reaction Ru(tmm)(CO)₃ → C₇H₅O₃Ru* + H*, by C–H scission, with the H going to the face's N wasn't searched here.", "The clean face's reaction Ru(tmm)(CO)₃ → RuC₇H₆O₃*, with new covalent bonds wasn't searched here."], "whole_molecule": {"held_by": "no bond or hydrogen bond, going by distances", "shortest_distances_Å": {"its O to an inhibitor's H": 2.49}, "height_of_its_Ru_above_the_undisturbed_layer's_highest_heavy_atom_Å": 2.3, "bader_charge_of_the_bound_molecule_e": -0.01, "binding_energy_eV": {"r²SCAN+rVV10": -0.45, "rev-vdW-DF2": -0.38, "optB88-vdW": -0.6, "spread": "0.22 eV (49%)"}, "vibrations": "estimated", "desorption": {"log10_rate_constant_per_second": {"r²SCAN+rVV10": ["at once", "at once", "at once"], "rev-vdW-DF2": ["at once", "at once", "at once"], "optB88-vdW": [11.7, 12.8, "at once"]}}}, "notes_on_the_results": {"doubts": ["The search met a form of the layer that lies 0.19 eV below the one that it was given, and its energies count from that."]}}, "Si₃N₄": "It wasn't calculated, since this layer isn't shown to stay at any of these temperatures, by any of the methods."}, "comparison": {"about": "These are calculated steps on ideal slabs, and no forecast of whether or where a film grows, even where the methods agree. A rule that we built on such steps called 22 of 50 published cases of selective deposition rightly (44%), where always saying “no selectivity” gets 25. What follows comes from the same states as the rates above. The precursor's uptake is how often an empty site gains it for at least a second. Where the bound molecule stays that long, every collision is assumed to count, less any that a calculated saddle before that state turns back. Otherwise it's the collisions times the chance of its likeliest reaction that leaves its central atom there. It has a range where a product can fall back or carry that atom off, or where the whole molecule, if it ignored its neighbours, would fill most sites but leaves within a second, as the further step that uses that state up takes a second or no time. Where r²SCAN+rVV10 has a by-product leave within that second, its calculated exit is the further step, and gives no range. By our own criterion the inhibitor stays where a lone molecule takes the layer's form within 100 s at 100 Pa, and then can't return to the gas within a second. A form that loses an H to a metal, or an acidic one to a bare metallic nitride's N or a metal's adsorbed O (whose hop to the metal is assumed), stays instead unless it's over 0.2 eV uphill in free energy, with that H adsorbed or gone as H₂ at 0.1 Pa, and always where we lack the H's energy. The layer is then taken to be complete, unless heat removes one of its molecules, or takes one over the top of a scission on a metal (other than a β hydrogen's), within a second, which may only thin it, and the precursor then has no rate. Nor has it where a form that wouldn't last crosses such a top, or loses one of two fragments other than H, sooner than it returns to the gas. Otherwise, where no form stays the surface is taken to be clean, though a few molecules may still break there, and where only another form does, whose layer wasn't calculated, the precursor has no rate. A layer is full by our own cut-off on what a further molecule gains, and a missing molecule's site is as it was before the inhibitor came. Further bonds, cross-links and reactions of a molecule's leftover ligands are left out, and only a few sorts of loss were searched. A form that has given off a by-product is assumed not to return, though on a hydroxylated oxide it might, by taking a neighbouring OH's proton.", "the_inhibitor's_fate": {"TiN(100)": {"note": "These leave out a possible way of decomposing, which wasn't searched.", "r²SCAN+rVV10": ["stays", "stays", "stays"], "rev-vdW-DF2": ["stays", "stays", "stays"], "optB88-vdW": ["stays", "stays", "stays"]}, "Si₃N₄": {"r²SCAN+rVV10": ["reacts too slowly to stay", "reacts too slowly to stay", "reacts too slowly to stay"], "rev-vdW-DF2": ["reacts too slowly to stay", "reacts too slowly to stay", "reacts too slowly to stay"], "optB88-vdW": ["reacts too slowly to stay", "reacts too slowly to stay", "reacts too slowly to stay"], "HSE06-D3(BJ)": ["reacts too slowly to stay", "reacts too slowly to stay", "reacts too slowly to stay"], "ωB97M-V": ["reacts too slowly to stay", "reacts too slowly to stay", "reacts too slowly to stay"]}}, "log10_of_the_precursor's_uptake_on_TiN(100)_over_that_on_Si₃N₄": {"without the inhibitor": {"r²SCAN+rVV10": ["9.8 to 14.6", "7.6 to 13.8", "4.3 to 12.1"], "rev-vdW-DF2": ["6.8 to 14.6", "3.6 to 12.0", "0.9 to 9.7"], "optB88-vdW": ["6.6 to 12.8", "3.6 to 11.2", "0.9 to 9.0"], "spread": [3.2, 4.0, 3.4]}}, "at_250_C": {"the inhibitor": "By r²SCAN+rVV10, on TiN(100) the inhibitor stays, and on Si₃N₄ it reacts too slowly to stay. On TiN(100) the layer's form lasts only if the H that it loses is carried off. On TiN(100) the layer may decompose far sooner than calculated, by a scission that wasn't searched. On Si₃N₄ the inhibitor would react in about 10^4.7 s, so a longer dose or a slightly lower barrier would leave some of it.", "without the inhibitor": "By r²SCAN+rVV10, on TiN(100) the precursor is taken up by reacting (Ru(tmm)(CO)₃ → Ru(tmm)(CO)₂* + CO*), at about 10^3 s⁻¹, or at about 10^4 s⁻¹ if the product of another path (Ru(tmm)(CO)₃ → RuC₇H₆O₃*, with new covalent bonds), which can fall back, is used up at once. On Si₃N₄ the precursor is taken up by reacting (Ru(tmm)(CO)₃ → Ru(tmm)(CO)₂* + CO), at about 10^-10 s⁻¹, or at about 10^-5 s⁻¹ if the product of another path (N–H* + Ru(tmm)(CO)₃ → N–Ru(CO)₃(tmm·H)*), which can fall back, is used up at once. Its calculated uptake is at least tenfold faster on TiN(100) by all 3 methods."}}, "run_times": {"about": "Measured hours of all the calculations that this pair draws on, most of which other records share. A card is a GPU.", "programs": ["dft", "dft", "PET-MAD-S 1.6.0", "simple-dftd3 1.7"], "r²SCAN+rVV10": {"core_hours": 1956.44}, "rev-vdW-DF2": {"core_hours": 165.94}, "optB88-vdW": {"core_hours": 200.04}, "HSE06-D3(BJ)": {"core_hours": 1.98, "card_hours": 0.12}, "ωB97M-V": {"core_hours": 2.92, "card_hours": 0.22}, "searches, and other runs": {"core_hours": 1041.11, "card_hours": 0.25}}}